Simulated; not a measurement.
{"series": "Loss of OH from Zr(OH)ₙCp₄₋ₙ as a radical, in the gas", "what_changes": "the number of OH ligands, n", "about": "These values are gathered from the members' own records, and the series may have further members that aren't given here. A pair of members is compared in the methods that have both. The methods disagree on it if two put it in opposite orders, each by more than any stated margin, and it's otherwise too close to tell if one is within that margin. Signs are counted likewise. A percentage is null where the mean size is within the margin. Agreement between methods doesn't show that they're right.", "quantities": [{"quantity": "the reaction's enthalpy at 298 K, in kJ/mol", "methods_and_checks": ["Single points, in Gaussian bases, on PBE0-D3(BJ) structures, with shared vibrational and spin–orbit terms. CCSD(T) is in a triple-zeta basis, with MP2's correction to quadruple zeta. A member may never have been made. The check that follows covers only the members that are marked as within it. On 30 measured transition metals' bond enthalpies (nearly all to F, Cl or methyl, and none of them to Zr or Hf), ωB97M-V is off by a mean of 18 kJ/mol (4.8%), and passes the marks that were set beforehand."], "members": [{"member": "ZrCp2(OH)2", "ωB97M-V": 440.6, "PBE0-D3(BJ)": 425.4, "r²SCAN-D4": 434.9, "ωB97M(2)": 444.7, "CCSD(T)": 441.4}, {"member": "ZrCp(OH)3", "ωB97M-V": 489.5, "PBE0-D3(BJ)": 475.3, "r²SCAN-D4": 481.1, "ωB97M(2)": 490.6, "CCSD(T)": 488.1}, {"member": "Zr(OH)4", "ωB97M-V": 519.2, "PBE0-D3(BJ)": 504.3, "r²SCAN-D4": 506.3, "ωB97M(2)": 517.5, "CCSD(T)": 517.1}], "agreement": {"margin": 4.0, "all methods": {"on_each_member's_sign": {"agree": 3, "disagree": 0}, "on_each_pair's_order": {"agree": 3, "disagree": 0}}, "PBE0-D3(BJ) against ωB97M-V": {"on_each_member's_sign": {"agree": 3, "disagree": 0}, "on_each_pair's_order": {"agree": 3, "disagree": 0}, "mean_difference": -14.8, "mean_absolute_difference_as_percent_of_the_mean_size": 3.1, "mean_absolute_difference_in_changes_between_members_as_percent_of_their_mean_size": 1.3}, "r²SCAN-D4 against ωB97M-V": {"on_each_member's_sign": {"agree": 3, "disagree": 0}, "on_each_pair's_order": {"agree": 3, "disagree": 0}, "mean_difference": -9.0, "mean_absolute_difference_as_percent_of_the_mean_size": 1.9, "mean_absolute_difference_in_changes_between_members_as_percent_of_their_mean_size": 9.2}, "ωB97M(2) against ωB97M-V": {"on_each_member's_sign": {"agree": 3, "disagree": 0}, "on_each_pair's_order": {"agree": 3, "disagree": 0}, "mean_difference": 1.17, "mean_absolute_difference_as_percent_of_the_mean_size": 0.5, "mean_absolute_difference_in_changes_between_members_as_percent_of_their_mean_size": 7.4}, "CCSD(T) against ωB97M-V": {"on_each_member's_sign": {"agree": 3, "disagree": 0}, "on_each_pair's_order": {"agree": 3, "disagree": 0}, "mean_difference": -0.9, "mean_absolute_difference_as_percent_of_the_mean_size": 0.3, "mean_absolute_difference_in_changes_between_members_as_percent_of_their_mean_size": 3.7}}}, {"quantity": "the length of the bond that breaks, in Å", "methods_and_checks": ["Relaxed in PBE0-D3(BJ), in the DFT code. On 33 measured gas-phase bond lengths, PBE0-D3(BJ) is off by a mean of 0.009 Å (0.5%), and passes the marks that were set beforehand."], "members": [{"member": "ZrCp2(OH)2", "PBE0-D3(BJ)": 1.99}, {"member": "ZrCp(OH)3", "PBE0-D3(BJ)": 1.945}, {"member": "Zr(OH)4", "PBE0-D3(BJ)": 1.932}]}]}